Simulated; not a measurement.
{"formula": "Ba3Pd3Ga", "space_group": "C2/m", "property": "relaxed structure and formation energy", "method": {"name": "r²SCAN", "program": "dft", "known_error": "On alloys and other crystals with few anions or none in our tests, it missed measured formation enthalpies by 0.05 eV per atom and volumes by 1.5% on average. Its competing phases and elements may have used any of our builds. Put on one zero, their energies agreed within 0.13 meV per atom in nine of ten, but about one magnetic run in fifty ended in another state."}, "notes": ["A learned potential took the relaxation's first steps, and DFT finished it. No distortion of lower symmetry was looked for, except any that an order of spins or orbitals brings, so the crystal may be unstable against one.", "The hull is built from a list of measured and predicted phases of these elements, in the same method. Most of those were relaxed by a learned potential and then loosely by DFT, which in a few left the potential's cell as it was.", "In our tests the cohesive energies of 22 transition metals missed by 0.4 eV per atom on average, and a compound carries its elements' errors in proportion.", "The states at the Fermi level are averaged over about 0.1 eV.", "A label such as Ba1 counts that element's sites, in the structure's order.", "The formation energy is relative to bcc Ba, fcc Pd (ferromagnetic in r²SCAN, unlike the real metal; the moments lower that metal by about 10 meV per Pd atom) and α-Ga.", "Our list of phases has no other structure of this formula, so none was compared."], "structure": {"cell": {"a": 12.134, "b": 4.503, "c": 16.083, "beta": 110.53}, "sites": [["Ba", "4i", 0.0258, 0, 0.3861], ["Ba", "4i", 0.0982, 0, 0.9238], ["Ba", "4i", 0.2411, 0, 0.2242], ["Pd", "4i", 0.2983, 0, 0.4619], ["Pd", "4i", 0.3947, 0, 0.9239], ["Pd", "4i", 0.437, 0, 0.7579], ["Ga", "4i", 0.2596, 0, 0.6094]], "relaxed_in": "r²SCAN", "before_relaxation": {"source": "a calculated one from the Alexandria database", "space_group": "C2/m", "cell": {"a": 12.176, "b": 4.552, "c": 16.182, "beta": 110.32}, "sites": [["Ba", "4i", 0.0241, 0, 0.3857], ["Ba", "4i", 0.0995, 0, 0.9236], ["Ba", "4i", 0.2422, 0, 0.225], ["Pd", "4i", 0.301, 0, 0.4617], ["Pd", "4i", 0.3946, 0, 0.9236], ["Pd", "4i", 0.4397, 0, 0.7579], ["Ga", "4i", 0.2614, 0, 0.6095]]}}, "values": {"formation_energy_eV_per_atom": -0.619, "energy_above_hull_meV_per_atom": 20, "cohesive_energy_eV_per_atom": 3.65, "band_gap_eV": 0.0, "states_at_fermi_level_per_eV_per_atom": 0.42, "unenhanced_sommerfeld_coefficient_mJ_per_K2_per_mol_of_atoms": 0.99, "density_g_per_cm3": 6.46, "volume_Å3_per_atom": 29.39, "magnetic_order": "none", "dimensions_of_bonding": 3, "is_polar": false, "nearest_neighbours_Å": {"Pd–Ga": 2.51, "Pd–Pd": 2.85, "Ba–Pd": 3.1}, "neighbours": {"Ba1": "5 Pd (1 at 3.10, 2 at 3.37 and 2 at 3.46 Å), 4 Ga (2 at 3.42, 1 at 3.49 and 1 at 3.71 Å) and 1 Ba at 3.93 Å", "Ba2": "7 Pd at 3.31 to 3.60 Å and 6 Ba (2 at 3.97, 2 at 4.22 and 2 at 4.28 Å)", "Ba3": "6 Pd at 3.20 to 3.81 Å, 2 Ga at 3.50 Å and 6 Ba at 3.97 to 4.29 Å", "Pd1": "3 Ga (2 at 2.51 and 1 at 2.58 Å), 2 Pd at 2.99 Å and 4 Ba (1 at 3.10, 2 at 3.46 and 1 at 3.64 Å)", "Pd2": "2 Pd at 2.85 and 2.89 Å (113° apart) and 7 Ba at 3.27 to 3.60 Å", "Pd3": "1 Ga at 2.59 Å, 1 Pd at 2.89 Å and 7 Ba at 3.20 to 3.81 Å", "Ga": "4 Pd (2 at 2.51, 1 at 2.58 and 1 at 2.59 Å) and 5 Ba (2 at 3.42, 1 at 3.49 and 2 at 3.50 Å)"}, "lowest_mixture_of_other_formulas": [{"formula": "BaPd", "space_group": "P6_3/mmc", "share_of_atoms": 0.571, "formation_energy_eV_per_atom": -0.589, "structure_is_from": "the Materials Project"}, {"formula": "BaPdGa", "space_group": "P2_13", "share_of_atoms": 0.429, "formation_energy_eV_per_atom": -0.705, "structure_is_from": "Alexandria"}], "energy_above_that_mixture_meV_per_atom": 20}, "notes_on_the_results": {"notes": ["The relaxed crystal is itself among the listed phases, one from Alexandria.", "No lower state came from starting with parallel spins."]}, "run_times": {"relaxation_and_ground_state": ["The learned potential PET-MAD, first guess at the structure, which DFT may not use (14 atoms): 15 s on 4 vCPUs (AMD EPYC).", "r²SCAN single point (14 atoms, 25 k-points, spin-polarised): 23 s on 4 vCPUs (AMD EPYC).", "r²SCAN single point, 4 runs (14 atoms): from 8 s (108 k-points, light settings) to 20 s (108 k-points, spin-polarised, light settings) on 16 vCPUs (AMD EPYC), summing to 60 s.", "r²SCAN relaxation (14 atoms, 108 k-points, 5 steps): 23 s on 16 vCPUs (AMD EPYC).", "r²SCAN single point with band energies (14 atoms, 120 k-points, bands at 178 k-points): 25 s on 16 vCPUs (AMD EPYC).", "Together these used 31 vCPU-minutes."]}}